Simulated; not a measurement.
{"formula": "NaTl2ScI6", "space_group": "R3", "property": "relaxed structure and formation energy", "method": {"name": "r²SCAN+rVV10", "program": "our DFT code"}, "notes": ["A learned potential took the relaxation's first steps, and DFT finished it. No distortion of lower symmetry was looked for, except any that an order of spins or orbitals brings, so the crystal may be unstable against one.", "The values with spin–orbit coupling rest on a further run, with no atom moved. All the others leave it out. In our tests on six compounds, our DFT code and VASP differed by 0.01 eV per atom on average in the coupling's effect on the formation energy.", "The hull is built from a list of measured and predicted phases of these elements, in the same method. Most of those were relaxed by a learned potential and then loosely by DFT, which in a few left the potential's cell as it was.", "In our tests the cohesive energies of 22 transition metals missed by 0.4 eV per atom on average, and a compound carries its elements' errors in proportion.", "Without spin–orbit coupling, which lowers free atoms of Tl, Pb, Bi and Po, the cohesive energy is too high.", "A label such as Tl1 counts that element's sites, in the structure's order.", "The formation energy is relative to bcc Na, hcp Tl, hcp Sc (ferromagnetic in r²SCAN+rVV10, unlike the real metal; the moments lower that metal by about 40 meV per Sc atom) and solid I₂.", "Our list of phases has no other structure of this formula, so none was compared.", "The gap of a halide in r²SCAN+rVV10 is typically 25 to 35% too narrow, by our tests.", "With spin–orbit coupling a gap in r²SCAN+rVV10 is usually too narrow, so it needn't be nearer the real one than the gap without."], "structure": {"cell": {"a": 8.276, "c": 19.822}, "sites": [["Na", "3a", 0, 0, 0], ["Tl", "3a", 0, 0, 0.2145], ["Tl", "3a", 0, 0, 0.7256], ["Sc", "3a", 0, 0, 0.5043], ["I", "9b", 0.0256, 0.6074, 0.2563], ["I", "9b", 0.0877, 0.3493, 0.09]], "relaxed_in": "r²SCAN+rVV10", "before_relaxation": {"source": "a calculated one from the Alexandria database", "space_group": "R3", "cell": {"a": 8.362, "c": 20.861}, "sites": [["Na", "3a", 0, 0, 0], ["Tl", "3a", 0, 0, 0.2069], ["Tl", "3a", 0, 0, 0.7147], ["Sc", "3a", 0, 0, 0.5053], ["I", "9b", 0.028, 0.6103, 0.2548], ["I", "9b", 0.0867, 0.3518, 0.0936]]}}, "values": {"formation_energy_eV_per_atom": -1.125, "energy_above_hull_meV_per_atom": 36, "cohesive_energy_eV_per_atom": 3.0, "band_gap_eV": 2.48, "gap_is_direct": false, "least_direct_gap_eV": 2.51, "density_g_per_cm3": 5.25, "volume_Å3_per_atom": 39.2, "magnetic_order": "none", "formation_energy_with_spin_orbit_eV_per_atom": -1.079, "band_gap_with_spin_orbit_eV": 2.21, "least_direct_gap_with_spin_orbit_eV": 2.26, "dimensions_of_bonding": 3, "is_polar": true, "nearest_neighbours_Å": {"Sc–I": 2.88, "Na–I": 3.09, "Tl–I": 3.46}, "neighbours": {"Na": "6 I (3 at 3.09 and 3 at 3.16 Å) [NaI₆ octahedron, angles 85 to 98°]", "Tl1": "6 I (3 at 3.46 and 3 at 3.59 Å)", "Tl2": "6 I (3 at 3.48 and 3 at 3.57 Å)", "Sc": "6 I (3 at 2.88 and 3 at 2.89 Å) [ScI₆ octahedron]", "I1": "1 Sc at 2.89 Å, 1 Na at 3.09 Å and 2 Tl at 3.46 and 3.57 Å", "I2": "1 Sc at 2.88 Å, 1 Na at 3.16 Å and 2 Tl at 3.48 and 3.59 Å"}, "lowest_mixture_of_other_formulas": [{"formula": "Tl3ScI6", "space_group": "P2_1/c", "share_of_atoms": 0.667, "formation_energy_eV_per_atom": -1.013, "structure_is_by_analogy": true}, {"formula": "NaI", "space_group": "Fm-3m", "share_of_atoms": 0.2, "formation_energy_eV_per_atom": -1.472, "structure_is_from": "the Materials Project"}, {"formula": "ScI3", "space_group": "R-3", "share_of_atoms": 0.133, "formation_energy_eV_per_atom": -1.437, "structure_is_by_analogy": true}], "energy_above_that_mixture_meV_per_atom": 36}, "notes_on_the_results": {"notes": ["Through its 6 I, Na shares a face with 1 Tl, edges with 3 Tl, and corners with 3 Tl and 6 Sc. Through its 6 I, Tl1 shares a face with 1 Na, edges with 3 Sc, and corners with 3 Na and 6 Tl (Tl–I–Tl 107 to 115°). Through its 6 I, Tl2 shares a face with 1 Sc, edges with 3 Na, and corners with 6 Tl (Tl–I–Tl 107 to 115°) and 3 Sc. Through its 6 I, Sc shares a face with 1 Tl, edges with 3 Tl, and corners with 6 Na and 3 Tl.", "No moments survive from a start with parallel spins.", "The band gap is indirect, from a point near k = (0.26, −0.2, 0.25) to Γ. At their nearest, the two edges' k-points lie 0.22 Å⁻¹ apart. The least direct gap lies at a point near k = (0.2, 0, 0). Here k is in the reciprocal axes of the conventional cell."], "on_the_method": {"known_error": "On compounds with a large volume per atom in our tests, it missed measured formation enthalpies by 0.06 eV per atom and volumes by 1.7% on average. Its competing phases and elements may have used any of our builds. Put on one zero, their energies agreed within 0.13 meV per atom in nine of ten, but about one magnetic run in fifty ended in another state."}}, "run_times": {"relaxation_and_ground_state": ["The learned potential PET-MAD, first guess at the structure, which DFT may not use (10 atoms): 11 s on 4 vCPUs (Intel Xeon).", "Our DFT code, r²SCAN+rVV10 single point, 2 runs (10 atoms): 10 s (16 k-points) and 24 s (3×3×3 k-mesh, spin-polarised) on 4 vCPUs (Intel Xeon).", "Our DFT code, r²SCAN+rVV10 relaxation, 2 runs (10 atoms): 11 s (3×3×3 k-mesh, 7 steps) and 13 s (5×5×5 k-mesh, 2 steps) on 16 vCPUs (Intel Xeon).", "Our DFT code, r²SCAN+rVV10 single point with band energies, 2 runs (10 atoms, 3×3×3 k-mesh): 13 s (bands at 33 k-points) and 16 s (bands at 43 k-points) on 16 vCPUs (Intel Xeon).", "Our DFT code, r²SCAN+rVV10 single point with band energies (10 atoms, 3×3×3 k-mesh, bands at 15 k-points): 9 s on 4 vCPUs (AMD EPYC).", "Our DFT code, r²SCAN+rVV10+SOC single point with band energies, 2 runs (10 atoms, 16 k-points): 17 s (bands at 11 k-points) and 20 s (with a search for the band edges over many further k-points) on 16 vCPUs (Intel Xeon).", "Together these used 28 vCPU-minutes."]}}